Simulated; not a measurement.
{"formula": "CoRh2Ga4", "space_group": "R-3m", "property": "relaxed structure and formation energy", "method": {"name": "r²SCAN", "program": "dft", "known_error": "On magnetic metals in our tests, it missed measured formation enthalpies by 0.08 eV per atom and volumes by 2% on average. Its competing phases and elements may have used any of our builds. Put on one zero, their energies agreed within 0.13 meV per atom in nine of ten, but about one magnetic run in fifty ended in another state."}, "notes": ["A learned potential took the relaxation's first steps, and DFT finished it. No distortion of lower symmetry was looked for, except any that an order of spins or orbitals brings, so the crystal may be unstable against one.", "The hull is built from a list of measured and predicted phases of these elements, in the same method. Most of those were relaxed by a learned potential and then loosely by DFT, which in a few left the potential's cell as it was.", "In our tests the cohesive energies of 22 transition metals missed by 0.4 eV per atom on average, and a compound carries its elements' errors in proportion.", "The states at the Fermi level are averaged over about 0.1 eV.", "A label such as Ga1 counts that element's sites, in the structure's order.", "The formation energy is relative to ferromagnetic fcc Co (lower in r²SCAN than its usual form), fcc Rh and α-Ga.", "Our list of phases has no other structure of this formula, so none was compared.", "r²SCAN puts the magnetic metals Cr, Fe and Co too low in energy beside many of their compounds, so one that has been made can seem unstable, most of all where that element is among its competing phases. In our tests, the formation energies of CoSb, Co₂P, Zr₂Co, HfCo₂, FeGe, FeSi and Cr₃Si lay about 0.1 to 0.2 eV per atom above measured ones, but those of Pt's alloys with Cr or Fe (CrPt₃, FePt, FePt₃ and Fe₃Pt) lay about as far below.", "r²SCAN can give a metal moments that are too large, or that the real one lacks, and can choose the wrong order."], "caution": "Some of these results are doubtful; see the notes after them.", "values": {"formation_energy_eV_per_atom": -0.467, "energy_above_hull_meV_per_atom": 53, "cohesive_energy_eV_per_atom": 4.32, "band_gap_eV": 0.0, "states_at_fermi_level_per_eV_per_atom": 0.47, "unenhanced_sommerfeld_coefficient_mJ_per_K2_per_mol_of_atoms": 1.12, "density_g_per_cm3": 8.96, "volume_Å3_per_atom": 14.39, "magnetic_order": "antiferromagnetic", "kind_of_order_is_decided_in_this_method": true, "net_moment_μB_per_formula_unit": 0.0, "dimensions_of_bonding": 3, "is_polar": false, "nearest_neighbours_Å": {"Rh–Ga": 2.49, "Co–Ga": 2.58}, "neighbours": {"Co": "8 Ga (2 at 2.58 and 6 at 2.59 Å) and 6 Rh at 2.89 Å", "Rh": "8 Ga at 2.49 to 2.60 Å and 3 Co at 2.89 Å", "Ga1": "4 Rh (1 at 2.52 and 3 at 2.60 Å), 1 Co at 2.58 Å and 6 Ga (3 at 2.86 and 3 at 2.90 Å)", "Ga2": "4 Rh (3 at 2.49 and 1 at 2.54 Å), 3 Co at 2.59 Å and 3 Ga at 2.90 Å"}, "shortest_distances_of_other_pairs_Å": {"Rh–Rh": 3.99}, "lowest_mixture_of_other_formulas": [{"formula": "Rh3Ga5", "space_group": "P-1", "share_of_atoms": 0.571, "formation_energy_eV_per_atom": -0.633, "structure_is_from": "the Materials Project"}, {"formula": "CoGa", "space_group": "Pm-3m", "share_of_atoms": 0.286, "formation_energy_eV_per_atom": -0.189, "structure_is_from": "the Materials Project"}, {"formula": "RhGa", "space_group": "Pm-3m", "share_of_atoms": 0.143, "formation_energy_eV_per_atom": -0.727, "structure_is_from": "the Materials Project"}], "energy_above_that_mixture_meV_per_atom": 53}, "structure": {"cell": {"a": 4.169, "c": 20.073}, "sites": [["Co", "3a", 0, 0, 0], ["Rh", "6c", 0, 0, 0.254], ["Ga", "6c", 0, 0, 0.1283], ["Ga", "6c", 0, 0, 0.3807]], "relaxed_in": "r²SCAN", "before_relaxation": {"source": "a calculated one from the Alexandria database", "space_group": "R-3m", "cell": {"a": 4.207, "c": 20.206}, "sites": [["Co", "3a", 0, 0, 0], ["Rh", "6c", 0, 0, 0.2541], ["Ga", "6c", 0, 0, 0.1279], ["Ga", "6c", 0, 0, 0.3806]]}}, "notes_on_the_results": {"notes": ["A non-collinear magnetic order, of which none was calculated, is likely to be lower.", "In its magnetic order, a distortion strains the crystal by up to 0.3% and shifts atoms by up to 0.01 Å, which is averaged out in the structure that is given."]}, "run_times": {"relaxation_and_ground_state": ["The learned potential PET-OMat, first guess at the structure, which DFT may not use (7 atoms): 8 s on 4 vCPUs (AMD EPYC).", "r²SCAN single point, 8 runs: from 7 s (7 atoms, 338 k-points, light settings) to 26 s (7 atoms, 864 k-points, spin-polarised) on 4 vCPUs (AMD EPYC), summing to 1.8 min.", "r²SCAN single point, 7 runs (spin-polarised): from 15 s (14 atoms, 196 k-points, light settings) to 51 s (28 atoms, 216 k-points) on 16 vCPUs (AMD EPYC), summing to 3.6 min.", "r²SCAN relaxation, 4 runs (spin-polarised): from 12 s (7 atoms, 392 k-points, 5 steps) to 59 s (14 atoms, 432 k-points, 5 steps) on 16 vCPUs (AMD EPYC), summing to 2.2 min.", "r²SCAN single point with band energies (28 atoms, 216 k-points, bands at 150 k-points, spin-polarised): 2.1 min on 16 vCPUs (AMD EPYC).", "Together these used 2.3 vCPU-hours."]}}